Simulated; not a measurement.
{"formula": "Sr2P2S6", "space_group": "P2_1/c", "property": "point defect", "of": {"defect": "Cl on S's site", "site": ["S", "4e", 0.3602, 0.5037, 0.2589]}, "method": {"name": "r²SCAN supercell at one k-point, searched from several starting structures in PBEsol, corrected for its size, and set against HSE06's band edges", "program": "VASP 6.6.1, with our DFT code for the band edges and the permittivity, and pydefect 0.10.1 for the correction", "known_error": "Twenty donors' levels were 0.15 eV from measured ones on average, but the seven deeper than 0.1 eV were 0.4 off and the worst 1.4; formation energies were 0.5 eV off for Schottky and Frenkel pairs, nearly all in halides, and a like calculation of neutral oxygen vacancies was 0.8 eV off."}, "notes": ["The remaining notes are on the crystal's structure and ground state.", "The gap in r²SCAN is typically 20 to 30% too narrow, by our tests."], "caution": "Some of these results are doubtful; see the notes after them.", "structure": {"cell": {"a": 6.717, "b": 7.632, "c": 11.436, "beta": 124.27}, "sites": [["Sr", "4e", 0.2092, 0.1132, 0.2493], ["P", "4e", 0.1285, 0.6071, 0.0655], ["S", "4e", 0.0894, 0.2025, 0.9415], ["S", "4e", 0.2794, 0.688, 0.9633], ["S", "4e", 0.3602, 0.5037, 0.2589]], "relaxed_in": "r²SCAN", "starting_structure": "a calculated one from the Materials Project"}, "values": {"host_band_gap_eV": 4.27, "stable_charges": [1, 0, -1], "further_charges_may_be_stable": true, "transition_levels": [{"charges": "+1/0", "above_valence_band_eV": 2.09, "below_conduction_band_eV": 2.18}, {"charges": "0/-1", "above_valence_band_eV": 2.14, "below_conduction_band_eV": 2.13}], "formation_energy_with_fermi_level_at_valence_band_top_eV": {"+1": -0.54, "0": 1.55, "-1": 3.69}, "formation_energy_with_fermi_level_in_mid_gap_eV": 1.55, "growth_for_these_energies": {"favours_the_defect": "most", "chemical_potentials_from_elements_at_0_K_eV": {"Cl": -1.48, "S": -0.32}, "in_equilibrium_with": ["solid PS (structure by analogy)", "solid SrCl₂ from the Materials Project"]}, "unpaired_electrons": {"+1": 0, "0": 1, "-1": 0}, "capture_of_a_carrier": {"charge_before": -1, "captures": "hole", "zero_phonon_line_eV": 2.14, "relaxation_energy_eV": 0.88, "mean_phonon_energy_meV": 28, "huang_rhys_factor": 31.1, "classical_barrier_to_nonradiative_capture_eV": 0.46, "emission_peak_if_radiative_eV": 1.27, "emission_width_at_300_K_eV": 0.53}}, "ground_state": {"method": "r²SCAN", "program": "our DFT code", "energy_above_hull_meV_per_atom": 0, "magnetic_order": "none"}, "notes_on_the_results": {"notes": ["Charges from +1 to −3 were calculated, in a supercell of 60 atoms whose images lie 10.2 Å apart. There, at one mean-value k-point, away from Γ, VASP relaxed 20 defect structures with PBEsol, and then, with r²SCAN, the best at each charge that the defect held. A relaxation stops, often at its first step in the second functional, once it is predicted to gain under 4 meV more in the first or 8 meV in the second, and that gain is counted. One that runs out of steps may have up to 50 meV left. The size correction (after Kumagai and Oba) uses a static permittivity of 7.9 to 8.9 by axis. Of three sites it is on the one that is lowest at a charge of +1, by 0.01 and 0.05 eV in PBEsol. Its other charges were started only there, and on another site its levels may differ.", "Aligned by the mean electrostatic potential, HSE06's valence-band top lies 0.44 eV below r²SCAN's, and its conduction-band bottom 0.26 eV above r²SCAN's, whose gap is 3.57 eV with the supercell's settings. Unless it is said below, a deep level stays put while those edges move, so its depth changes by that edge's shift.", "At a charge of +1, it has 1 P at 2.13 Å, where S had 1 P at 2.02 Å. At a charge of 0, with one unpaired electron and 63% of the atoms' spin on one P and one Cl, it has 1 P at 2.67 Å and 2 Sr at 2.91 Å, where S had 1 P at 2.02 Å and 1 Sr at 3.06 Å, and lies 0.6 Å off the site. At a charge of −1, it has 2 Sr at 2.77 to 2.80 Å, 2 P at 2.94 to 3.22 Å and 1 S at 3.16 Å, where S had 1 P at 2.02 Å, and lies 1.1 Å off the site. At a charge of −3, it has 2 Sr at 2.75 to 2.79 Å, 2 P at 2.97 to 3.23 Å and 1 S at 3.19 Å, where S had 1 P at 2.02 Å, and lies 1.1 Å off the site, and 2 S atoms have moved 0.7 to 0.8 Å towards the defect's site.", "At a charge of −1 the defect can capture a hole from the valence-band top, which frees 2.14 eV. The atoms then move, by 5.2 amu^½ Å in mass-weighted distance, and give 0.88 eV to phonons, so the emission peaks at 1.27 eV. Of that relaxation, 0.16 eV is the correction for the cell's size, mostly for the ions' polarisation beyond it. The motion and its forces are only those within the cell. By the forces that set off that motion, the phonons' mean energy is 28 meV, and so the Huang–Rhys factor is 31. That makes the band 0.37 eV wide at half its height in the cold, and 0.53 eV at 300 K. The two states' parabolas cross 0.46 eV up, which is the classical barrier to capture without light. Any error in HSE06's gap passes into these energies. Stiff modes rule the phonons' mean energy, so the Huang–Rhys factor is a lower bound. The hole is taken from its band's edge, though by this method it first traps itself in this crystal, by perhaps 0.19 eV, which would lower the zero-phonon line by as much. In our tests in GaN, this method's emission peaks were 0.15 to 0.9 eV too low.", "At a charge of −3, but for the move of the conduction-band bottom to HSE06's, electrons are bound hardly more deeply than in the perfect crystal, if at all, and may lie on the host. So that charge isn't counted. Whether a charge more negative than −1 is stable isn't known, since that turns on an energy that this method can't give.", "These numbers aren't settled, and are only for information. With the Fermi level at the valence-band top, the formation energy came out at 7.68 eV at a charge of −2 and 11.18 eV at −3. Counted from the valence-band top, the runs put the level (−1/−3) at 3.75 eV.", "Cl₂ is taken as no richer than at 1000 K and 1 bar, and all else is at 0 K. With the Fermi level less than 0.54 eV above the valence-band top, or less than 0.58 eV below the conduction-band bottom, its energy is below zero, so it would form until it had pushed the Fermi level back.", "The charge 0 is stable by only 0.03 eV, which is within this method's error, so it may not be stable at all. Only the nearest neighbours are listed, so longer bonds may be left out. HSE06 often makes so wide a gap too narrow, by a few tenths of an eV or, in the widest, by over 2 eV, so levels may lie further from one edge or both than is given, and one just inside the true gap may be missed. The edges' error also passes into the formation energies of charged states, and of those with a shallow or localised carrier."]}, "run_times": {"this_property": ["Our DFT code, r²SCAN single point (20 atoms, 24 k-points): 18 s on 4 vCPUs (Intel Xeon Platinum 8259CL).", "Our DFT code, HSE06 single point with band energies (20 atoms, 12 k-points, bands at 1 k-point): 78 s on 16 vCPUs (AMD EPYC).", "Our DFT code, r²SCAN single point with band energies (20 atoms, 36 k-points, bands at 4 k-points): 17 s on 4 vCPUs (AMD EPYC).", "Our DFT code, r²SCAN DFPT Γ-point phonons, permittivity and Born charges with their ground state (20 atoms, 24 k-points, further k-points of its own for the field's response): 48 s on 16 vCPUs (AMD EPYC).", "pydefect, finite-size charge corrections, 22 runs: 2 to 3 s each on 4 vCPUs (AMD EPYC), summing to 56 s.", "Its runs, timed or not, include those on the perfect crystal, and any on an element, but not those behind its hull of competing phases."]}}